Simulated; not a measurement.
{"formula": "Mg2Mn2Ta2O9", "space_group": "P-3c1", "property": "band gap and magnetic moments under pressure", "method": {"name": "r²SCAN+U (U = 1.7 eV on Mn), from cells of slightly less and more volume with the shape and atoms relaxed, at 0 K", "program": "dft", "known_error": "In our tests of r²SCAN on nine mostly stiff crystals without moments, the gap's dE/d ln V was on average 1.0 eV from the measured one and its dE/dP 7 meV per GPa, though a soft crystal's error per GPa can be many times that, and those tests say nothing of a magnet's slopes."}, "notes": ["The slopes leave out spin–orbit coupling, which can change them.", "The remaining notes are on the crystal's structure and ground state.", "In our tests on oxides of divalent Mn or Ni, the gap in r²SCAN with a U was mostly too narrow, by up to 1.8 eV.", "r²SCAN+U can choose the wrong magnetic order, or give one to a crystal that really has none."], "values": {"gap_slope_with_pressure_meV_per_GPa": -36.7, "gap_slope_with_log_volume_eV": 5.92, "least_direct_gap_slope_with_log_volume_eV": 5.79, "log_moment_slope_with_log_volume": 0.12, "hydrostatic_bulk_modulus_GPa": 161}, "structure": {"cell": {"a": 5.226, "c": 14.313}, "sites": [["Mg", "4d", "1/3", "2/3", 0.1907], ["Mn", "4d", "1/3", "2/3", 0.4794], ["Ta", "4c", 0, 0, 0.1456], ["O", "6f", 0.288, 0, 0.25], ["O", "12g", 0.0359, 0.3442, 0.5882]], "relaxed_in": "r²SCAN+U (U = 1.7 eV on Mn)", "starting_structure": "a calculated one from the Materials Project"}, "ground_state": {"method": "r²SCAN+U", "program": "dft", "energy_above_hull_meV_per_atom": 0, "band_gap_eV": 3.36, "band_gap_with_spin_orbit_eV": 3.33, "magnetic_order": "antiferromagnetic"}, "notes_on_the_results": {"notes": ["With 2% less and more volume (steps of 0.02 in ln V), and the shape and atoms relaxed, in the same magnetic order, the pressure changes by +3.37 and −3.08 GPa, which is a bulk modulus of 161 GPa. Each 1% of volume changes a by 0.31% and c by 0.38%.", "The r²SCAN+U gap changes by −120 meV when squeezed and by +117 meV when stretched, so dE/d ln V is 5.92 eV and dE/dP is −36.7 meV per GPa.", "The least direct gap changes by −117 meV when squeezed and by +114 meV when stretched, so its dE/d ln V is 5.79 eV and its dE/dP is −35.9 meV per GPa.", "The integral of the spin density's size, which is 0.64 μB per atom, changes by −0.24% when squeezed and by +0.23% when stretched, so d ln m/d ln V is 0.12."]}, "run_times": {"this_property": ["r²SCAN+U relaxation in a fixed cell, 5 runs (30 atoms, 144 k-points, spin-polarised): from 31 s (1 step) to 76 s (6 steps) on 16 vCPUs (AMD EPYC), summing to 4.6 min.", "r²SCAN+U single point with band energies, 3 runs (30 atoms, 144 k-points, bands at 15 k-points, spin-polarised): 24 to 31 s each on 16 vCPUs (AMD EPYC), summing to 83 s.", "Together these used 95 vCPU-minutes."]}}